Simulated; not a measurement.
{"formula": "MgTe", "space_group": "Pmmn", "property": "electric field gradients and quadrupole couplings", "method": {"name": "r²SCAN+rVV10", "program": "dft", "known_error": "In our tests on 74 crystals, 83 quadrupole couplings of various elements lay typically 10% from the measured ones, and within 25% four times in five, though small ones can be far off."}, "notes": ["The gradients are for atoms at rest. Vzz is the tensor's principal value of largest size. A coupling is the size of eQVzz/h, for the isotope's tabulated quadrupole moment Q (Stone, IAEA, INDC(NDS)-0833, 2021). A site's number counts its element's sites in the structure's order.", "Spin–orbit coupling is left out, which can move the gradients at and beside Te. In our tests it moved some heavy elements' by next to nothing, and Bi's in Bi₂Se₃ by over half.", "The remaining notes are on the crystal's structure and ground state.", "The gap in r²SCAN+rVV10 is typically 20 to 30% too narrow, by our tests.", "With spin–orbit coupling a gap in r²SCAN+rVV10 is usually too narrow, so it needn't be nearer the real one than the gap without."], "caution": "The crystal's structure or ground state is in some doubt; see the notes after the results.", "structure": {"origin_choice": 2, "cell": {"a": 4.537, "b": 14.079, "c": 6.589}, "sites": [["Mg", "2a", 0.25, 0.25, 0.0565], ["Mg", "4e", 0.25, 0.5986, 0.4511], ["Te", "2b", 0.25, 0.75, 0.1831], ["Te", "4e", 0.25, 0.0892, 0.3012]], "relaxed_in": "r²SCAN+rVV10", "starting_structure": "a calculated one from the Alexandria database"}, "values": {"sites": {"Mg1": {"Vzz_1e21_V_per_m2": -0.29, "asymmetry": 0.62, "Vzz_axis": "along a", "isotope": "25Mg", "quadrupole_coupling_size_MHz": 1.41, "highest_NQR_line_MHz": 0.398}, "Mg2": {"Vzz_1e21_V_per_m2": 0.8, "asymmetry": 0.23, "Vzz_axis": "at 84° to its shortest bond (to Te)", "isotope": "25Mg", "quadrupole_coupling_size_MHz": 3.85, "highest_NQR_line_MHz": 1.14}, "Te1": {"Vzz_1e21_V_per_m2": 2.17, "asymmetry": 0.19}, "Te2": {"Vzz_1e21_V_per_m2": -9.08, "asymmetry": 0.77}}}, "ground_state": {"method": "r²SCAN+rVV10", "program": "dft", "energy_above_hull_meV_per_atom": 75, "magnetic_order": "none"}, "notes_on_the_results": {"notes": ["The remaining notes are on the crystal's structure and ground state.", "The crystal lies 75 meV per atom above another structure of this formula, a measured one (COD 1538744) in space group P6_3mc."]}, "run_times": {"this_property": ["r²SCAN+rVV10 single point with electric field gradients (12 atoms, 100 k-points): 26 s on 4 vCPUs (AMD EPYC)."]}}